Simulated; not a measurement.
{"formula": "MoOF3", "space_group": "Cm", "property": "relaxed structure and formation energy", "method": {"name": "r²SCAN+U+rVV10 (U = 2.7 eV on Mo)", "program": "dft", "known_error": "On oxides and halides with a U in our tests, it missed measured formation enthalpies by 0.03 eV per atom and volumes by 2% on average; but in 131 F-rich crystals, r²SCAN+rVV10, mostly without a U, made every volume smaller than the measured one, by 6% on average. Its competing phases and elements may have used any of our builds. Put on one zero, their energies agreed within 0.13 meV per atom in nine of ten, but about one magnetic run in fifty ended in another state."}, "notes": ["A learned potential took the relaxation's first steps, and DFT finished it. No distortion of lower symmetry was looked for, except any that an order of spins or orbitals brings, so the crystal may be unstable against one.", "The hull is built from a list of measured and predicted phases of these elements, in the same method. Most of those were relaxed by a learned potential and then loosely by DFT, which in a few left the potential's cell as it was.", "The energies of the metals with a U, and of O₂, F₂ and Cl₂, each have a shift that is fitted to measured formation enthalpies.", "In our tests on fluorides of Cr and Co, the method favoured the metal's higher valence by about 0.2 eV per metal atom, which bears on the energy above the hull.", "A label such as Mo1 counts that element's sites, in the structure's order.", "The formation energy is relative to Mo's fitted energy, O₂'s fitted energy and F₂'s fitted energy.", "Its gap is called direct or indirect in the zone of the magnetic cell, which is twice as large as the crystal's primitive cell and folds its bands.", "r²SCAN+U+rVV10 can choose the wrong magnetic order, or give one to a crystal that really has none.", "With a U, an order of the d orbitals can distort a crystal far more than it really does."], "caution": "Some of these results are doubtful; see the notes after them.", "structure": {"cell": {"a": 5.554, "b": 8.031, "c": 5.56, "beta": 90.1}, "sites": [["Mo", "2a", 0, 0, 0], ["Mo", "2a", 0.4527, 0, 0.501], ["O", "2a", 0.1994, 0, 0.2407], ["O", "2a", 0.2005, 0, 0.7599], ["F", "2a", 0.7046, 0, 0.2515], ["F", "2a", 0.7093, 0, 0.7652], ["F", "4b", 0.4223, 0.2769, 0.0099], ["F", "4b", 0.4543, 0.2342, 0.5099]], "relaxed_in": "r²SCAN+U+rVV10 (U = 2.7 eV on Mo)", "before_relaxation": {"source": "a calculated one from the Alexandria database", "space_group": "Cmcm", "cell": {"a": 8.834, "b": 5.636, "c": 5.583}, "sites": [["Mo", "4c", 0, 0.2236, 0.25], ["O", "4a", 0, 0, 0], ["F", "4b", 0, 0.5, 0], ["F", "8g", 0.2113, 0.2835, 0.25]]}}, "values": {"formation_energy_eV_per_atom": -2.488, "energy_above_hull_meV_per_atom": 2, "band_gap_eV": 1.41, "gap_is_direct": false, "least_direct_gap_eV": 1.44, "density_g_per_cm3": 4.52, "volume_Å3_per_atom": 12.4, "magnetic_order": "antiferromagnetic", "kind_of_order_is_decided_in_this_method": true, "net_moment_μB_per_formula_unit": 0.0, "dimensions_of_bonding": 2, "is_polar": true, "nearest_neighbours_Å": {"Mo–O": 1.74, "Mo–F": 1.84}, "neighbours": {"Mo1": "2 O at 1.74 Å and 4 F (2 at 1.84, 1 at 2.07 and 1 at 2.16 Å) [MoO₂F₄ octahedron, uneven bonds, angles 79 to 101°]", "Mo2": "4 F (2 at 1.88, 1 at 1.97 and 1 at 2.04 Å) and 2 O at 2.01 and 2.02 Å [MoF₄O₂ octahedron]", "O1 and O2": "2 Mo (1 at 1.74 and 1 at 2.01 to 2.02 Å) (175 to 176° apart)", "F1 and F2": "2 Mo at 1.97 to 2.16 Å (173 to 176° apart)", "F3 and F4": "1 Mo at 1.84 to 1.88 Å"}, "shortest_distances_of_other_pairs_Å": {"Mo–Mo": 3.75}, "lowest_mixture_of_other_formulas": [{"formula": "MoOF4", "space_group": "P2_1/c", "share_of_atoms": 0.4, "formation_energy_eV_per_atom": -2.475, "structure_is_from": "the Materials Project"}, {"formula": "MoO2F2", "space_group": "Cmcm", "share_of_atoms": 0.333, "formation_energy_eV_per_atom": -2.265, "structure_is_from": "OQMD"}, {"formula": "MoF3", "space_group": "R-3c", "share_of_atoms": 0.267, "formation_energy_eV_per_atom": -2.793, "structure_is_from": "the Materials Project"}], "energy_above_that_mixture_meV_per_atom": 2}, "notes_on_the_results": {"notes": ["The crystal's relaxation began in space group Cmcm with 10 atoms in the primitive cell, and didn't keep that symmetry.", "Through its 2 O and 4 F, each Mo shares corners with 4 Mo (Mo–O/F–Mo 173 to 176°).", "The strongest bonds, judged by their lengths, form layers, and the shortest contact between those is F–F at 2.79 Å.", "Another structure of this formula, one from Alexandria in space group C222_1, lies 20 meV per atom above the crystal.", "Occupations of the d shells' natural orbitals, out of 1 for each spin, with U = 2.7 eV on Mo: Mo1, majority 0.44, 0.41, 0.38, 0.35, 0.33 and minority 0.40, 0.37, 0.35, 0.34, 0.31; Mo2, majority 0.93 × 2, 0.33, 0.28, 0.26 and minority 0.30, 0.26, 0.20, 0.17, 0.13.", "The electrons with a U may settle in several states, and this is the lowest that a search found in this cell. The orbitals with a U have less symmetry than the starting structure, and the atoms were free to follow.", "The gap in r²SCAN+U+rVV10 may be too narrow, but a U on Mo or W can also open a gap in a crystal that is really a metal."]}, "run_times": {"relaxation_and_ground_state": ["The learned potential PET-MAD, first guess at the structure, which DFT may not use (10 atoms): 16 s on 4 vCPUs (AMD EPYC).", "r²SCAN+U+rVV10 single point, 23 runs: from 7 s (10 atoms, 72 k-points, spin-polarised) to 31 s (10 atoms, 192 k-points, spin-polarised, light settings) on 4 vCPUs (AMD EPYC), summing to 6.1 min.", "r²SCAN+U+rVV10 single point, 26 runs (spin-polarised, light settings): from 7 s (10 atoms, 216 k-points) to 31 s (20 atoms, 108 k-points) on 16 vCPUs (AMD EPYC), summing to 5.2 min.", "r²SCAN+U+rVV10 search for the lowest filling of the orbitals, 4 runs (spin-polarised, light settings): from 29 s (20 atoms, 12 k-points) to 2.4 min (10 atoms, 3×3×3 k-mesh) on 4 vCPUs (AMD EPYC), summing to 5.4 min.", "r²SCAN+U+rVV10 relaxation, 21 runs: from 9 s (10 atoms, 64 k-points, spin-polarised, 3 steps) to 97 s (40 atoms, 18 k-points, spin-polarised, 10 steps) on 16 vCPUs (AMD EPYC), summing to 11 min.", "r²SCAN+U+rVV10 relaxation (10 atoms, 64 k-points, 12 steps): 34 s on 4 vCPUs (AMD EPYC).", "r²SCAN+U+rVV10 single point with band energies, 3 runs (20 atoms, 168 k-points, spin-polarised): from 28 s (bands at 30 k-points) to 46 s (bands at 170 k-points) on 16 vCPUs (AMD EPYC), summing to 1.9 min.", "Together these used 5.7 vCPU-hours."]}}